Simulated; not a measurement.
{"formula": "Cs2TcBr2Cl4", "space_group": "C2/m", "property": "effective masses", "method": {"name": "r²SCAN+rVV10 without spin–orbit coupling or phonons, as the bare bands' conductivity masses, averaged over each edge's carriers at 300 K", "program": "The DFT code and BoltzTraP2 26.3.1"}, "notes": ["A carrier's mass is the harmonic mean over directions.", "The distance to the next band is the least at one k-point, among the states within 0.1 eV of the edge.", "The moments are held in their order, which a real crystal may have lost at 300 K. Another order, even of nearly the same energy, can halve or double a heavy mass.", "Values are capped at 50 mₑ. A heavier mass is only rough, and the interpolation's noise can make it far too light.", "The remaining notes are on the crystal's structure and ground state.", "Without a U, the gap in r²SCAN+rVV10 of a compound with moments on an open d shell can be several times too narrow.", "r²SCAN+rVV10 can choose the wrong magnetic order, or give one to a crystal that really has none."], "caution": "Some of these results are doubtful; see the notes after them.", "structure": {"cell": {"a": 12.462, "b": 7.254, "c": 6.028, "beta": 88.87}, "sites": [["Cs", "4i", 0.3394, 0, 0.7384], ["Tc", "2a", 0, 0, 0], ["Br", "4i", 0.1639, 0, 0.2377], ["Cl", "8j", 0.0799, 0.2333, 0.7772]], "relaxed_in": "r²SCAN+rVV10", "starting_structure": "a calculated one from the Alexandria database"}, "values": {"electron_mass_mₑ": 19, "electron_masses_by_direction_mₑ": {"along b": 7.5, "at 7° from the normal to the bc plane": "over 50", "at 7° from c": "over 50"}, "electron_density_of_states_mass_mₑ": 18, "effective_density_of_conduction_states_at_300_K_per_cm3": 2e+21, "distance_to_the_next_conduction_band_of_its_spin_eV": 0.0, "hole_mass_mₑ": 6.9, "hole_masses_by_direction_mₑ": {"along c": 5.1, "along b": 5.1, "along a": 23}, "hole_density_of_states_mass_mₑ": 9.6, "effective_density_of_valence_states_at_300_K_per_cm3": 7.5e+20, "distance_to_the_next_valence_band_of_its_spin_eV": 0.0}, "ground_state": {"method": "r²SCAN+rVV10", "program": "dft", "energy_above_hull_meV_per_atom": 30, "magnetic_order": "antiferromagnetic"}, "notes_on_the_results": {"notes": ["Electrons: 7.45 mₑ along b, 75 at 7° from the normal to the bc plane and 85 at 7° from c, with a harmonic mean of 18.8. Their density-of-states mass, with all bands and valleys, is 18.4 mₑ. At the edge's own wavevector, the next band of its spin lies 0.06 eV higher. Among the states within 0.1 eV of the edge, that vertical distance falls to zero.", "The magnetic cell is twice as large as the crystal's primitive cell. That folds the bands, so the next band can be the same one, brought from another wavevector.", "The remaining notes are on the crystal's structure and ground state.", "The crystal's relaxation moved far from the starting structure.", "Started from a learned potential's guess instead, DFT relaxes the crystal into another form, with space group I4/mmm and 30.51 Å³ per atom, which is 29 meV per atom lower, and which the energy above the hull doesn't count."], "on_the_method": {"known_error": "We have no test on magnets or on bands as narrow as its electrons' and holes', whose masses depend strongly on the functional, and whose real carriers often hop as small polarons."}}, "run_times": {"this_property": ["r²SCAN+rVV10 single point with band energies, 5 runs (18 atoms, 75 k-points, spin-polarised): from 36 s (bands at 32 k-points) to 2.3 min (bands at 320 k-points) on 16 vCPUs (Intel Xeon), summing to 8.2 min.", "BoltzTraP2, band interpolation and Boltzmann transport (18 atoms, 16 bands, 479 irreducible k-points): 8 s on 4 vCPUs (Intel Xeon).", "Together these used 2.2 vCPU-hours."]}}